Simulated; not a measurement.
{"formula": "Ca6In5Ga", "space_group": "Cmmm", "property": "Bader charges", "method": {"name": "r²SCAN, with Bader's analysis of the density", "program": "our DFT code", "known_error": "In our tests on over 100 crystals, our DFT code's and VASP's mean charges of an element differed by 0.01 e in the median, and by about 0.3 e at most, in perchlorates, where our DFT code's match a calculation with all the electrons."}, "notes": ["Sites are numbered by element in the order of the structure's list, and are given only where an element's atoms differ by 0.05 e or more.", "A Bader charge is not an oxidation state: in a salt it's usually smaller, and in an alloy it also counts how the atoms share the space.", "Our own script averages the atoms' charges, and gives any maximum of the density on a bond between two like atoms of a non-metal or metalloid to those atoms.", "Electrons between the atoms, as in an electride, count as an atom's unless the density has a maximum there."], "structure": {"cell": {"a": 5.382, "b": 16.154, "c": 7.618}, "sites": [["Ca", "4k", 0, 0, 0.2582], ["Ca", "8n", 0, 0.3373, 0.2531], ["In", "2b", 0.5, 0, 0], ["In", "4i", 0, 0.1683, 0], ["In", "4j", 0, 0.1702, 0.5], ["Ga", "2c", 0.5, 0, 0.5]], "relaxed_in": "r²SCAN", "starting_structure": "a calculated one from the Alexandria database"}, "values": {"mean_charges_e": {"Ca": 1.31, "In": -1.29, "Ga": -1.38}, "charges_of_unlike_sites_e": {"In1": -1.35, "In2": -1.25, "In3": -1.3}, "mean_basin_volumes_Å3": {"Ca": 15.5, "In": 40.3, "Ga": 36.9}}, "ground_state": {"method": "r²SCAN", "program": "our DFT code", "energy_above_hull_meV_per_atom": 21, "magnetic_order": "none"}, "run_times": {"this_property": ["Our DFT code, r²SCAN single point with Bader charges (12 atoms, 270 k-points): 12 s on 16 vCPUs (AMD EPYC)."]}}